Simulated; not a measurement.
{"film": "amorphous In–Ga–Zn oxide (In:Ga:Zn = 1:3:2)", "defect": "one added H", "series": "Added H atoms in amorphous In–Ga–Zn oxide (In:Ga:Zn = 1:3:2), from site to site", "method": "Plane-wave PAW DFT in our DFT code, at the one k-point (¼, ¼, ¼) and at the film's own fixed lattice. r²SCAN found the structures, with the middle of a smooth cutoff at 330 eV in the searches and then at 540 eV. HSE06, DD-PBE0 and HISS are single points at those structures, at 510 eV. DD-PBE0 has 1/ε∞ = 0.294 of exact exchange, by the film's calculated ε∞, and HISS is a double range-separated hybrid. An even number of electrons was relaxed without spin, and then tested for a lower magnetic state in r²SCAN, but in the hybrids only at saddles with a narrow gap. \"HSE06, relaxed\" is no single point, but has each structure converged again in HSE06. At each charge DFT relaxed starting structures about the site, and for a full shell that stayed there a learned potential proposed more. The lowest form at the site was taken, which needn't be the lowest in the cell. Where hops were searched, it then settled, step by step, into any lower minimum that it reaches with its electrons kept, either over less than 0.2 eV or, if that minimum is no hop away, by a way no higher than its lowest hop. Values are for the settled form unless they say otherwise. H was searched throughout one sphere, of radius 3.5 Å about an O, so its forms lie at different places. At +1 it's a hydroxyl. At −1 it was searched as H⁻ on metal, and separately as a hydroxyl beside two electrons that metals trap within 4.2 Å of the H, and a level takes the lower of those in each method unless it says otherwise. That second search mostly began by drawing two metals together as the O between them made way. It had no learned potential, hops or settling, so how fast its form arises is unknown, and charge 0 wasn't started from it. A formation energy has the Fermi level at the conduction edge, counts O from ½O₂ and H from ½H₂ at rest, and has Kumagai and Oba's correction for a charge's images. A level (q/q′) is the Fermi level at which those charges tie. Levels are counted from the same method's conduction edge in the perfect cell, with its atoms at rest, so a negative one is in the gap and a positive one in the band. That edge is at Γ, from a 2×2×2 mesh. Electrons that spread over more than a quarter of the atoms are the band's, and give no value. Atoms' shares and charges, lengths and harmonic wavenumbers are r²SCAN's. A free energy adds the ideal gas and three modes for each atom that comes or goes, and no other change in the film's vibrations or edges. To see whether the glass itself had relaxed, each full shell's form was undone, with any missing O put back in the best of up to 25 holes. A form one hop away wasn't, and may include such a gain. It's the end of one of the lowest few hops, and others may end lower. In, Ga and Zn count as bonded to O within 2.65, 2.35 and 2.5 Å, and to H within 2.45, 2.2 and 2.25. A bond to O is broken or made if it passes that by 0.15 Å on both sides. Coordinates are in Å from the O, the vacant site, the H or the middle of two H.", "film's_making": "The film is modelled by 8 cubic, periodic and stoichiometric cells of 168 atoms, with no surface and no hydrogen of their own. A learned potential cooled each from a melt, at 10 K/ps from 1,900 to 700 K, at no pressure. r²SCAN relaxed the cells to zero pressure, though a cube keeps a shear stress of about 1 GPa, and aged them: it put a vacancy (neutral, and +2) or a proton at each O, or a hydride beside each metal atom, relaxed, undid that and relaxed again, and kept any form that was over 0.04 eV lower with no O–O or metal–metal bond. A wider search can still find lower ones. A sputtered or ALD film isn't made so, and its structure may differ.", "known_errors": "At 34 sites r²SCAN's search was repeated with twice the effort and another seed. Of their 60 forms, 49 kept their energy within 0.05 eV. Seven came out lower, by up to 0.4 eV (about 30% of r²SCAN's gap), and four higher, by up to 0.75. Forms in five compositions were relaxed again in cells eight times as large, in r²SCAN at the lower cutoff and with no new search. Some bare vacancies then gave their electrons to the band, and fell by 0.4 to 1.5 eV (30% of r²SCAN's gap or more), so the small cell can hold forms that a film wouldn't. They were all three neutral ones whose filled level lay within 0.3 eV of the conduction edge, three of 13 from there to 0.7, and seven of nine at +1 within 0.6, but none of 13 deeper forms. With electrons kept at the defect, 39 levels moved by 0.05 eV (root mean square; 4% of that gap), and 81 formation energies by 0.06, but 20 others, in which more than five atoms move over 0.5 Å, by 0.18 (15%). At the same structures, 16 r²SCAN levels differed in VASP by 0.04 eV, and 40 formation energies by 0.07 (root mean squares; 3 and 5% of the gap). From each method's conduction edge, 29 levels lay on average 0.57 eV higher in r²SCAN than in the RPA with G₀W₀'s edge, and 0.40 higher in HSE06 (19 and 14% of G₀W₀'s gap). DD-PBE0's and HISS's differed from the RPA's by 2 and 5% of it (root mean squares), though their gaps are 17% wider. Those tests were made before the hydroxyl was searched at −1. With about twice the starts its energy stayed within 0.05 eV at 17 of 24 sites, fell at six, by up to 0.3 eV (about 25% of r²SCAN's gap), and rose at one, by 0.4. A site then also starts from the whole cell's other minima, which lowered about one in eight, by a median of 0.3 eV and up to 1.2. Others may be missed by as much. In cells eight times as large, 20 forms with two electrons trapped beside one H were relaxed again too. Five of the nine whose filled level lay over r²SCAN's conduction edge or within 0.3 eV of it gave them to the band, but none of 11 deeper ones. With their electrons kept, their levels moved by 0.05 eV (root mean square; 3% of r²SCAN's gap). With the hydroxyl, 13 r²SCAN levels differed in VASP by 0.02 eV (2% of the gap), and 11 lay on average 0.57 eV over the RPA's, HSE06's 0.36 over, DD-PBE0's 0.04 under and HISS's 0.06 over (19, 12, 1 and 2% of G₀W₀'s gap). The correction for images puts its whole charge at the H, which by a model of two point charges lowers its level by about 0.02 eV.", "lab_check": "We found no measured thermodynamic level or formation energy of this defect in an amorphous film, so those and their trends with composition are unchecked. r²SCAN and HSE06 make H a shallow donor in crystalline ZnO, In₂O₃ and β-Ga₂O₃, as H or muonium is observed to be, while DD-PBE0 and HISS put its (+1/−1) level 0.3 eV under β-Ga₂O₃'s conduction edge. In dense amorphous InGaZnO₄ each method makes the lowest H⁺ stabler than the lowest H⁻ up to the conduction edge, in all eight cells, and in HSE06 no neutral atom was stable at any of 58 sites, as measured carriers and muons imply. A hydroxyl beside two trapped electrons, which was searched after that check, is stabler than the cell's lowest H⁺ at the edge in one of them in DD-PBE0 and HISS, and in none in r²SCAN or HSE06. With no bar set, H⁻'s filled level there (at the 50 or so sites where it stood out from the valence band) was on average 27% shallower in HSE06 than a measured state that grows with H but may be OH's, and 3 to 6% deeper in HISS and DD-PBE0. Five of hydrogen's harmonic wavenumbers in crystalline ZnO and In₂O₃ were 5.3% from measured ones in r²SCAN (root mean square, with the stretches' anharmonicity taken out), which just misses our bar of 5%. HSE06's gap of amorphous InGaZnO₄ is 21% under measured ones, and DD-PBE0's and HISS's are 8 to 9% over.", "cell": {"atoms": "In12 Ga36 Zn24 O96", "side_Å": 12.77, "film's_density_g/cm³": 5.48}, "site": "cell 6, site 100, an O that was chosen at random, apart from its cell's others", "cell's_gap_eV": {"r²SCAN": 1.71, "HSE06": 2.84, "DD-PBE0": 3.98, "HISS": 3.83, "HSE06, relaxed": 2.96}, "calculated_static_permittivity_in_the_correction": 11.3, "charges": [{"charge": "+1", "starting_structures": "55, of which 7 went to another place or bonding", "hydrogen_is": "a hydroxyl", "hydrogen": [{"nearest_O_Å": 0.987, "next_O_Å": 1.9, "between_those_O_Å": 2.85, "nearest_O's_metals": "Zn at 2.08 Å (4 O), Zn at 2.08 Å (4 O), In at 2.17 Å (6 O)", "Bader_charge_e": 0.6}], "from_the_chosen_site_Å": 1.13, "film's_change": {"furthest_move": "In by 0.42 Å", "bonds_broken": "1 In–O"}, "atoms_within_3.5_Å_xyz": "H 0.00 0.00 0.00; O 0.38 0.77 0.49; O -1.21 -1.38 -0.51; Zn 2.30 0.09 0.93; Zn -1.20 1.46 1.65; In 0.56 2.38 -0.95; In -2.25 0.15 -1.43; O -0.73 1.30 -2.23; O 2.38 -1.19 -0.57; In -1.29 -1.98 1.47; O -2.49 1.70 0.05; O -1.79 -0.15 2.49; O 2.37 1.43 -1.97; O 2.04 -0.49 2.75; Ga 2.63 -0.43 -2.24", "H's_wavenumbers_cm⁻¹": [3313, 1064, 993], "formation_energy_eV": {"r²SCAN": -0.51, "HSE06": -0.3, "DD-PBE0": 0.15, "HISS": 0.06, "HSE06, relaxed": -0.25}, "of_which_the_images'_correction_in_r²SCAN_eV": 0.14, "to_add_for_a_free_energy_eV": {"for its H, against 0.05 bar of H₂": {"100 °C": 0.45, "250 °C": 0.58}}}, {"charge": "0", "searched_without": "any start from the hydroxyl beside trapped electrons, which with one electron may be a form too, and the lowest", "starting_structures": "2, of which 2 gave electrons to the conduction band", "no_form": "r²SCAN found none here, and the hybrids weren't tried."}, {"charge": "−1", "searched_as": "H⁻ on metal", "starting_structures": "45, of which 7 went to another place or bonding and 4 gave electrons to the conduction band", "hydrogen_is": "H on metal", "hydrogen": [{"nearest_O_Å": 2.35, "its_metals": "Ga at 1.82 Å (4 O), In at 2.10 Å (5 O)", "Bader_charge_e": -0.52}], "from_the_chosen_site_Å": 3.23, "film's_change": {"furthest_move": "O by 0.28 Å"}, "atoms_within_3.5_Å_xyz": "H 0.00 0.00 0.00; Ga 0.83 -0.17 1.61; In -2.05 0.35 0.29; O -1.08 -0.23 2.08; Ga -0.25 -2.42 -0.56; O 2.40 -0.65 0.58; O 1.53 1.06 -1.75; Zn 1.13 2.31 -0.24; Ga 2.24 -0.56 -1.22; O 1.09 1.72 1.63; O -1.95 -1.76 -0.15; O 0.94 -1.79 -1.79; O 0.24 -2.60 1.21; O -2.60 0.64 -1.67; O -0.59 3.14 -0.59; Zn -1.65 -2.31 1.87", "H's_wavenumbers_cm⁻¹": [1191, 1064, 682], "highest_filled_Kohn–Sham_level_with_over_8%_on_H,_where_near_or_over_the_valence_edge_eV": {"r²SCAN": -1.26, "HSE06": -2.15, "DD-PBE0": -3.22, "HISS": -2.92, "HSE06, relaxed": -2.19}, "formation_energy_eV": {"r²SCAN": 1.07, "HSE06": 0.91, "DD-PBE0": 0.44, "HISS": 0.58, "HSE06, relaxed": 0.88}, "of_which_the_images'_correction_in_r²SCAN_eV": 0.14, "to_add_for_a_free_energy_eV": {"for its H, against 0.05 bar of H₂": {"100 °C": 0.3, "250 °C": 0.42}}}, {"charge": "−1", "searched_as": "a hydroxyl beside two trapped electrons", "starting_structures": "100, of which 26 gave electrons to the conduction band, 6 trapped their charge elsewhere in the film and 9 went to another place or bonding", "hydrogen_is": "a hydroxyl", "hydrogen": [{"nearest_O_Å": 0.97, "next_O_Å": 1.96, "between_those_O_Å": 2.76, "nearest_O's_metals": "Zn at 2.05 Å (4 O), Zn at 2.15 Å (4 O), In at 2.30 Å (5 O)", "Bader_charge_e": 0.6}], "trapped_electrons": {"of_the_highest_filled_level": "In with 3 O has 23% (and gains 0.62 e), In with 5 O has 17% (and gains 0.48 e)", "closest_of_those_metals": "In–In at 2.90 Å, against 3.61 in the perfect film"}, "from_the_chosen_site_Å": 3.4, "film's_change": {"furthest_move": "O by 1.61 Å", "move_over_0.5_Å": "1 O, 2 Zn and 1 In", "bonds_broken": "1 In–O and 3 Zn–O", "bonds_made": "2 Zn–O"}, "atoms_within_3.5_Å_xyz": "H 0.00 0.00 0.00; O -0.94 0.22 -0.13; O 1.68 0.93 0.41; O 1.07 -1.87 0.27; Zn -0.97 1.46 -1.89; Zn -2.13 -1.06 -1.20; Ga 2.43 -0.69 0.87; In -2.17 0.30 1.81; Ga 1.89 1.74 -1.25; O 0.79 1.09 -2.58; Ga -0.10 -2.61 1.46; O -1.78 -1.81 1.78; O -0.76 -2.24 -2.01; Ga 1.00 -2.53 -1.52; Zn 1.30 2.29 1.87; O -0.48 3.02 1.62; O -2.54 0.46 -2.34", "H's_wavenumbers_cm⁻¹": [3633, 914, 555], "trapped_electrons'_Kohn–Sham_level_eV": {"r²SCAN": -0.99, "HSE06": -1.69, "DD-PBE0": -2.69, "HISS": -2.28, "HSE06, relaxed": -1.75}, "formation_energy_eV": {"r²SCAN": 0.35, "HSE06": 0.1, "DD-PBE0": -0.35, "HISS": -0.19, "HSE06, relaxed": 0.07}, "of_which_the_images'_correction_in_r²SCAN_eV": 0.08, "to_add_for_a_free_energy_eV": {"for its H, against 0.05 bar of H₂": {"100 °C": 0.43}}, "relaxed_at_+1,_in_r²SCAN_at_the_lower_cutoff": {"over_the_form_given_at_+1_eV": 0.3, "film's_furthest_atom_from_its_first_place_Å": 0.61}}], "level_(+1/−1)_from_the_conduction_edge_eV": {"r²SCAN": 0.43, "HSE06": 0.2, "DD-PBE0": -0.25, "HISS": -0.12, "HSE06, relaxed": 0.16}, "that_level_with_each_form_at_−1_eV": {"searched as H⁻ on metal": {"r²SCAN": 0.79, "HSE06": 0.61, "DD-PBE0": 0.14, "HISS": 0.26, "HSE06, relaxed": 0.57}, "searched as a hydroxyl beside two trapped electrons": {"r²SCAN": 0.43, "HSE06": 0.2, "DD-PBE0": -0.25, "HISS": -0.12, "HSE06, relaxed": 0.16}}, "stable_charge_at_the_conduction_edge,_before_any_hop": {"r²SCAN": "+1", "HSE06": "+1", "DD-PBE0": "−1", "HISS": "−1", "HSE06, relaxed": "+1"}, "those_methods_agree_on_it": false, "note_on_the_runs": "A run of rough relaxations has up to four, with the time of all and the steps of the longest.", "run_times": ["rough r²SCAN relaxations of a search, in our DFT code, 31 runs (168 to 169 atoms): 54 to 672 s each on 8 vCPUs (AMD EPYC, Intel Xeon).", "relaxations with a learned potential, and not DFT, 2 runs (169 atoms): 3 to 6 s each on one shared H100.", "r²SCAN relaxation and single point, in our DFT code, 4 runs (168 to 169 atoms): 173 to 325 s each on 8 vCPUs (AMD EPYC, Intel Xeon).", "single points in HSE06, DD-PBE0, HISS, with the search for lower states, in our DFT code, 3 runs (168 to 169 atoms): 40 to 49 s each on one H200.", "HSE06 relaxation and single point, in our DFT code, 3 runs (168 to 169 atoms): 22 to 32 s each on one H200.", "r²SCAN force constants by finite differences, in our DFT code, 3 runs (169 atoms): 182 to 1,158 s each on 8 vCPUs (AMD EPYC, Intel Xeon).", "the molecule H₂ in each method, in our DFT code (2 atoms): 68 s on one H200.", "rough r²SCAN relaxations of a search, in our DFT code, 27 runs (168 to 169 atoms): 211 to 2,646 s each on 4 vCPUs (AMD EPYC, Intel Xeon).", "single points in HSE06, DD-PBE0, HISS, with the search for lower states, in our DFT code (169 atoms): 49 s on one H100.", "HSE06 relaxation and single point, in our DFT code (169 atoms): 39 s on one H100.", "single points in r²SCAN, HSE06, DD-PBE0, HISS, with the search for lower states, in our DFT code (168 atoms): 119 s on one H200.", "single points in HSE06, with the search for lower states, in our DFT code (168 atoms): 43 s on one H200."]}